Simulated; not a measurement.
{"formula": "CeIn3", "space_group": "Pm-3m", "property": "Bader charges", "method": {"name": "r²SCAN, with Bader's analysis of the density", "program": "our DFT code", "known_error": "In our tests on over 100 crystals, our DFT code's and VASP's mean charges of an element differed by 0.01 e in the median, and by about 0.3 e at most, in perchlorates, where our DFT code's match a calculation with all the electrons."}, "notes": ["A Bader charge is not an oxidation state: in a salt it's usually smaller, and in an alloy it also counts how the atoms share the space.", "Our own script averages the atoms' charges, and gives any maximum of the density on a bond between two like atoms of a non-metal or metalloid to those atoms.", "Electrons between the atoms, as in an electride, count as an atom's unless the density has a maximum there.", "The remaining notes are on the crystal's structure and ground state.", "r²SCAN leaves the 4f electron of trivalent Ce at the Fermi level, which can make an insulator a metal. A partly filled 4f shell has several states in r²SCAN, and a calculation can end in one that is up to 0.1 eV per atom above the lowest.", "r²SCAN can give a metal moments that are too large, or that the real one lacks, and can choose the wrong order."], "caution": "The crystal's structure or ground state is in some doubt; see the notes after the results.", "structure": {"cell": {"a": 4.697}, "sites": [["Ce", "1a", 0, 0, 0], ["In", "3c", 0, 0.5, 0.5]], "relaxed_in": "r²SCAN", "starting_structure": "a measured one from the Crystallography Open Database"}, "values": {"mean_charges_e": {"Ce": 1.2, "In": -0.4}, "mean_basin_volumes_Å3": {"Ce": 22.7, "In": 27.0}}, "ground_state": {"method": "r²SCAN", "program": "our DFT code", "energy_above_hull_meV_per_atom": 0, "magnetic_order": "antiferromagnetic"}, "notes_on_the_results": {"notes": ["The remaining notes are on the crystal's structure and ground state.", "Learned potentials relaxed some other structures of this formula and put them higher, and DFT didn't calculate them, so one may still be lower.", "In its magnetic order, a distortion strains the crystal by up to 0.3%, which is averaged out in the structure that is given."]}, "run_times": {"this_property": ["Our DFT code, r²SCAN single point with Bader charges (8 atoms, 432 k-points, spin-polarised): 80 s on 4 vCPUs (AMD EPYC)."]}}